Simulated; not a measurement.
{"formula": "SrPd3Ge", "space_group": "Imma", "property": "optical response and colour of a metal", "method": {"name": "r²SCAN", "program": "dft", "known_error": "In our tests on 21 metals, its reflectance near 633 nm missed the measured one by 4 percentage points in the median, but by 19 to 28 in copper, TiN and AuAl₂, and in an earlier test by 38 in VN."}, "notes": ["The spectrum is that of independent particles, without local fields or spin–orbit coupling. The free electrons' damping isn't calculated, but taken as 0.1 eV. The transitions between bands are smeared by 0.1 eV, and their lifetimes, which would smooth peaks and dips, are left out.", "A reflectance is a flat surface's at normal incidence, and the colour is that of its mirror reflection in daylight. They and ε are means over polarisations. The film is free-standing and has that mean ε, and the sunlight is AM1.5G. The sphere is far smaller than the wavelength, and a value for a range is a mean over photon energy.", "The lowest plasmon is taken as the first energy at which ε₁ rises through zero with an ε₂ under 2, or under 5 if that zero is sharp. The strongest peak of energy loss can lie far higher. Over 8 eV ε₁ often grazes zero, so the plasmon can be many eV wide, and another zero could have counted. Its energy hasn't been tested against measurement."], "structure": {"cell": {"a": 5.638, "b": 9.077, "c": 8.122}, "sites": [["Sr", "4e", 0, 0.25, 0.4595], ["Pd", "4e", 0, 0.25, 0.8753], ["Pd", "8g", 0.25, 0.519, 0.25], ["Ge", "4a", 0, 0, 0]], "relaxed_in": "r²SCAN", "starting_structure": "a calculated one from the Alexandria database"}, "values": {"unscreened_plasma_energy_of_free_electrons_eV": 3.92, "least_unscreened_plasma_energy_over_polarisations_eV": 3.68, "polarisation_of_plasmon_and_onset": "along c", "lowest_plasmon_eV": 9.57, "interband_onset_eV": null, "reflectance_percent": {"450 nm": 52, "550 nm": 50, "633 nm": 51, "650 nm": 51}, "permittivity_at_633_nm": {"ε1": 0.41, "ε2": 17}, "interband_ε2": {"0.5 eV": 31, "0.75 eV": 27, "1 eV": 20, "1.25 eV": 14, "1.5 eV": 15, "2 eV": 16, "3 eV": 12, "5 eV": 4.4}, "colour_CIELAB": {"L*": 76, "a*": 1, "b*": -1, "C*": 2}, "sunlight_absorbed_by_an_opaque_piece_percent": 46, "daylight_through_a_10_nm_film_percent": 28, "width_of_hyperbolic_range_eV": 0.0, "absorption_of_a_small_sphere_in_water_um2_per_um3": {"400 to 700 nm": 18, "700 to 1350 nm": 7.8}, "mean_interband_ε2_from_800_to_2500_nm": 20}, "ground_state": {"method": "r²SCAN", "program": "dft", "energy_above_hull_meV_per_atom": 54, "magnetic_order": "none"}, "notes_on_the_results": {"notes": ["The free electrons' plasma energy is 3.92 eV (3.7 along a, 4.0 along b and 4.1 along c). The plasmon is given for light polarised along c, where the crystal conducts best. That polarisation's ε₁ first rises through zero at 1.52 eV, but with an ε₂ of 18 that is too damped to count as a plasmon. The lowest zero that is sharp, or has little loss, is the plasmon at 9.57 eV.", "For light polarised along c, the ε₂ of the transitions between bands is already over 1 at 0.3 eV, the lowest energy that is looked at, so no onset is given. A clear window, in which it stays under 1 just above the plasmon, is looked for only where the plasmon lies under 5 eV.", "At 633 nm, by axis, ε is 1.9 + 16i along a, 2.2 + 17i along b and −2.9 + 18i along c. Depending on the polarisation, it reflects 48% along a, 49% along b and 55% along c, a contrast of 7 points.", "The absorption of a small sphere of it in water has no strong, clear peak between 0.5 and 5 eV, but rises to 82 μm² per μm³ by 5 eV. The sphere's plasmon needs ε₁ near −3.5 and a small ε₂.", "From 5.30 eV to 8 eV, the highest that is looked at, ε₁ is negative for one polarisation and positive for another, and that is the widest of several such stretches. But to count as hyperbolic it has to be larger in size than ε₂ in both, and no such range is 0.05 eV wide. Within that stretch it comes nearest at 6.80 eV, where ε is 0.48 + 3.3i along a, 0.80 + 2.8i along b and −0.57 + 3.4i along c.", "The remaining notes are on the crystal's structure and ground state.", "The crystal lies 54 meV per atom above another structure of this formula, one built by analogy with a form of SrPd₃P, in space group I4_1md."]}, "run_times": {"this_property": ["r²SCAN single point with independent-particle optics (10 atoms, 288 k-points, 144-point k-mesh for the optics, 179 bands, k·p interpolation between the k-points): 2.2 min on 4 vCPUs (AMD EPYC)."]}}